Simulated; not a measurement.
{"formula": "ScPd4Ag", "space_group": "C2/m", "property": "optical response and colour of a metal", "method": {"name": "r²SCAN", "program": "dft", "known_error": "In our tests on 21 metals, its reflectance near 633 nm missed the measured one by 4 percentage points in the median, but by 19 to 28 in copper, TiN and AuAl₂, and in an earlier test by 38 in VN."}, "notes": ["The spectrum is that of independent particles, without local fields or spin–orbit coupling. The free electrons' damping isn't calculated, but taken as 0.1 eV. The transitions between bands are smeared by 0.1 eV, and their lifetimes, which would smooth peaks and dips, are left out.", "A reflectance is a flat surface's at normal incidence, and the colour is that of its mirror reflection in daylight. They and ε are means over polarisations. The film is free-standing and has that mean ε, and the sunlight is AM1.5G. The sphere is far smaller than the wavelength, and a value for a range is a mean over photon energy. The dip is the lowest clear local minimum from 390 to 750 nm, and its place is only rough.", "The lowest plasmon is taken as the first energy at which ε₁ rises through zero with an ε₂ under 2, or under 5 if that zero is sharp. The strongest peak of energy loss can lie far higher. Over 8 eV ε₁ often grazes zero, so the plasmon can be many eV wide, and another zero could have counted. Its energy hasn't been tested against measurement."], "values": {"unscreened_plasma_energy_of_free_electrons_eV": 4.44, "least_unscreened_plasma_energy_over_polarisations_eV": 3.49, "polarisation_of_plasmon_and_onset": "in the direction in which the crystal conducts best", "lowest_plasmon_eV": 8.7, "interband_onset_eV": null, "reflectance_percent": {"450 nm": 56, "550 nm": 57, "633 nm": 55, "650 nm": 55}, "permittivity_at_633_nm": {"ε1": 4.0, "ε2": 26}, "dip_in_reflectance": {"wavelength_nm": 400, "reflectance_percent": 51}, "interband_ε2": {"0.5 eV": 45, "0.75 eV": 28, "1 eV": 27, "1.25 eV": 25, "1.5 eV": 24, "2 eV": 26, "3 eV": 14, "5 eV": 5.6}, "colour_CIELAB": {"L*": 80, "a*": -1, "b*": 1, "C*": 2}, "sunlight_absorbed_by_an_opaque_piece_percent": 42, "daylight_through_a_10_nm_film_percent": 18, "width_of_hyperbolic_range_eV": 0.0, "absorption_of_a_small_sphere_in_water_um2_per_um3": {"400 to 700 nm": 14, "700 to 1350 nm": 5.3}, "mean_interband_ε2_from_800_to_2500_nm": 28}, "structure": {"cell": {"a": 9.021, "b": 3.887, "c": 5.73, "beta": 108.45}, "sites": [["Sc", "2a", 0, 0, 0], ["Pd", "4i", 0.3346, 0, 0.1683], ["Pd", "4i", 0.3349, 0, 0.6727], ["Ag", "2c", 0, 0, 0.5]], "relaxed_in": "r²SCAN", "starting_structure": "a calculated one from the Alexandria database"}, "ground_state": {"method": "r²SCAN", "program": "dft", "energy_above_hull_meV_per_atom": 76, "magnetic_order": "none"}, "notes_on_the_results": {"notes": ["The free electrons' plasma energy is 4.44 eV (5.3 at 25° from c, 4.4 at 43° from a and 3.5 along b). The plasmon is given for light polarised in the direction in which the crystal conducts best. That polarisation's ε₁ first rises through zero at 1.74 eV, but with an ε₂ of 17 that is too damped to count as a plasmon. The lowest zero that is sharp, or has little loss, is the plasmon at 8.70 eV.", "For light polarised in the direction in which the crystal conducts best, the ε₂ of the transitions between bands is already over 1 at 0.3 eV, the lowest energy that is looked at, so no onset is given. A clear window, in which it stays under 1 just above the plasmon, is looked for only where the plasmon lies under 5 eV.", "At 633 nm, depending on the polarisation, the reflectance runs from 52 to 59%, a contrast of 7 points.", "The absorption of a small sphere of it in water has no strong, clear peak between 0.5 and 5 eV, but rises to 96 μm² per μm³ by 5 eV. The sphere's plasmon needs ε₁ near −3.5 and a small ε₂.", "From 0.63 eV to 1.74 eV, ε₁ is negative for one polarisation and positive for another, and that is the widest of several such stretches. But to count as hyperbolic it has to be larger in size than ε₂ in both, and no such range is 0.05 eV wide. Within that stretch it comes nearest at 1.32 eV, where ε is −9.8 + 20i at 34° from a and 12 + 31i along b."]}, "run_times": {"this_property": ["r²SCAN single point with independent-particle optics (6 atoms, 648 k-points, 324-point k-mesh for the optics, 107 bands, k·p interpolation between the k-points): 1.9 min on 4 vCPUs (AMD EPYC)."]}}